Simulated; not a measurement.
{"formula": "Pd6BiSe", "space_group": "R-3m", "property": "orbital make-up of the electronic states", "method": {"name": "r²SCAN, with Löwdin's projections of the states", "program": "our DFT code", "known_error": "In our tests on 61 crystals, our DFT code and VASP agreed within 0.05 eV on a centre and 1 point on a share nine times in ten, but another choice of orbitals often changes a share by 10 to 60% of itself, and typically moves a centre by 0.1 eV, or by 0.3 for an early metal's d and 0.7 for a metal's p."}, "notes": ["Our DFT code projects the states on free atoms' orbitals, made orthogonal by Löwdin's method, and our own script averages over energy, so counts and shares are approximate.", "A shell's centre is the mean energy of the middle 80% of its filled states, over all its element's atoms, and its marks are the means around their 10% and 90% points. Its count includes its share of the bonds, so a formally empty shell has one too.", "Energies are from the Fermi level, and states are counted down to −12 eV, or −17 for Bi 6s, Bi 6p and Se 4p. A shell may have gaps between its marks, so its centre is a mean and needn't be a level. Weight in a distant band can pull a mark far out, and the centre too.", "Densities of states are of both spins, and are converged to about 5%, except beside narrow peaks and in dips. Those at the Fermi level are averaged over about 0.1 eV, so beside a steep edge they take in its tail.", "The rest of the states lies in shells that aren't named, such as most elements' outer s, or in no orbital, as between the atoms. Most metals' empty p shells aren't projected on, so their neighbours' counts and shares take in part of that weight.", "These states are calculated without spin–orbit coupling, which would split Bi 6p and Se 4p."], "values": {"filled_shells": {"Pd 4d": {"electrons_per_atom": 9.4, "centre_eV": -2.53, "lower_mark_eV": -4.5, "upper_mark_eV": -0.9}, "Bi 6s": {"electrons_per_atom": 1.7, "centre_eV": -11.12, "lower_mark_eV": -12.1, "upper_mark_eV": -2.4}, "Bi 6p": {"electrons_per_atom": 3.0, "centre_eV": -4.17, "lower_mark_eV": -5.9, "upper_mark_eV": -0.8}, "Se 4p": {"electrons_per_atom": 4.2, "centre_eV": -5.02, "lower_mark_eV": -6.4, "upper_mark_eV": -0.9}}, "states_at_the_fermi_level_per_eV_per_atom": 0.56, "mean_states_per_eV_per_atom_in_ranges_from_the_fermi_level": {"−1.5 to 0 eV": 1.47, "−0.3 to 0 eV": 0.68, "0 to 0.3 eV": 0.43, "0 to 1.5 eV": 0.36}, "shares_at_the_fermi_level_percent": {"Pd 4d": 66, "Se 4p": 12, "Bi 6p": 8, "Bi 6s": 4, "the rest": 11}, "states_at_the_fermi_level_per_eV_per_atom_of_its_element": {"Pd 4d": 0.49, "Bi 6s": 0.18, "Bi 6p": 0.36, "Se 4p": 0.52}}, "structure": {"cell": {"a": 4.562, "c": 22.044}, "sites": [["Pd", "6c", 0, 0, 0.1325], ["Pd", "6c", 0, 0, 0.2565], ["Pd", "6c", 0, 0, 0.3838], ["Bi", "3a", 0, 0, 0], ["Se", "3b", 0, 0, 0.5]], "relaxed_in": "r²SCAN", "starting_structure": "a calculated one from the Alexandria database"}, "ground_state": {"method": "r²SCAN", "program": "our DFT code", "energy_above_hull_meV_per_atom": 94, "magnetic_order": "none"}, "notes_on_the_results": {"notes": ["Within 1.5 eV of the Fermi level the density of states, per eV and atom and averaged over about 0.1 eV, is highest (2.91) at −1.30 eV. It stays above half of that from −1.73 to −0.78 eV, which reaches beyond those 1.5 eV. Within 1.5 eV of the Fermi level it is lowest (0.23) at +1.45 eV."]}, "run_times": {"this_property": ["Our DFT code, r²SCAN single point with density of states (8 atoms, 9×9×9 k-mesh, 17×17×17 k-mesh for the density of states): 23 s on 16 vCPUs (AMD EPYC)."]}}